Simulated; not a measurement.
{"material": "amorphous In₆₇Sn₃₃ oxide", "family": "amorphous oxide semiconductors", "design": {"base": "In", "second": "Sn", "second_percent": 33, "third": null, "third_percent": 0, "fourth": null, "fourth_percent": 0}, "nominal_atomic_percent": {"In": 25.14, "O": 62.48, "Sn": 12.38}, "method": "One cell of this glass, which learned potentials quenched from the melt and DFT then relaxed. One cell's values scatter about the glass's. Springs kept the hot anions from pairing. So fast a quench leaves more disorder than a real glass has, and the composition may really crystallise or unmix. VASP then calculated the cells in r²SCAN+rVV10 at one k-point, without spin. A cell counts as relaxed if no force is over 0.15 eV/Å. A learned potential proposes how the ions follow a strain or a field, and directions in which it slides are pinned. That can leave one cell's modulus a fifth too high. The moduli are Voigt's averages, an upper bound. Neighbours are counted within 1.32 times the cation's usual distance to its three nearest anions, and their means are over the cations. The mean bond length averages each kind of bond's median. The formation energy is from the elements' crystals and molecules, whose runs had their own cutoff and k-meshes, with no correction. The electrons' responses are plain r²SCAN's. ε∞ is from our DFT code, by perturbation theory on a 3×3×3 mesh, with the cells as VASP had relaxed them. The ions' part of κ is VASP's, with Born charges from a finite field at one k-point. The spectrum is VASP's, of independent electrons on a 3×3×3 mesh, with the empty bands raised by HSE06's shift. Tauc's line is fitted where α is 30,000 to 200,000 per cm, and no gap is given where it ends well below the cells' lowest transitions. The index is at 633 nm, from our DFT code's ε∞, with that spectrum's dispersion.", "check_against_measurements": {"summary": "Against measurements on dense films and bulk glasses of oxides and oxynitrides, this method's mean error, and its root-mean-square error in a change, were: density 1% low and 5% (45 cases); Young's modulus 18% low and 21% (29 cases); index 1% high and 3% (34 cases); dielectric constant κ 3% low and 37% (76 cases); Tauc gap 13% low and 23% (31 cases, and 1 with no value). Over amorphous materials of all sorts, they were 1% high and 2% for 50 bond lengths, and 1% high and 13% for 53 coordination numbers. No formation energy or thermal conductivity was compared. Those cases had ε∞ from VASP's finite field at one k-point, so the index and κ with our DFT code's ε∞ haven't been compared with measurements.", "properties": {"density": {"bar": "met", "least_change_taken_as_resolved": "12%"}, "Young's modulus": {"bar": "missed, with an error in a change of 21% (23% among films), against a bar of 11% and 64% for predicting no change", "least_change_taken_as_resolved": "26%"}, "refractive index": {"bar": "missed, with an error in a change of 4.1% among films, against a bar of 3.5% and 19% for predicting no change", "least_change_taken_as_resolved": "7%"}, "dielectric constant κ": {"bar": "missed, with an error in a change of 37% (45% among films), against a bar of 15% and 90% for predicting no change", "least_change_taken_as_resolved": "57%"}, "mean bond length": {"bar": "missed, with an error in a change of 2.7% among films, against a bar of 2% and 22% for predicting no change", "least_change_taken_as_resolved": "4%"}, "mean coordination number": {"bar": "missed, with an error in a change of 13% (15% among films), against a bar of 10% and 69% for predicting no change", "least_change_taken_as_resolved": "17%"}}}, "atoms_in_the_cell": {"In": 26, "O": 65, "Sn": 13}, "density_g_per_cm3": 6.966, "youngs_modulus_gpa": 131.987, "mean_coordination": 5.923, "mean_bond_length_angstrom": 2.142, "formation_energy_ev_per_atom": -1.801, "static_dielectric_constant": 17.172, "refractive_index": 2.206, "bulk_modulus_gpa": 122.894, "shear_modulus_gpa": 49.957, "electronic_dielectric_constant": 4.542, "hse06_gap_between_levels_at_gamma_ev": 2.011, "failures": [], "structure_from_the_learned_potential": {"cubic_cell_side_angstrom": 11.015, "positions_angstrom": {"In": [[7.218, 6.036, 8.768], [1.84, 2.415, 7.852], [9.559, 8.396, 8.241], [2.545, 10.394, 6.403], [7.104, 9.346, 10.182], [7.402, 4.68, 1.278], [4.909, 3.771, 10.018], [4.579, 6.861, 10.37], [4.042, 9.588, 1.296], [10.468, 0.376, 9.42], [2.059, 1.487, 0.194], [7.587, 10.887, 7.177], [6.763, 7.846, 2.189], [5.471, 1.356, 1.422], [1.458, 3.923, 4.691], [5.406, 10.174, 4.33], [8.006, 1.719, 10.872], [1.887, 9.021, 9.683], [9.756, 5.068, 6.473], [1.617, 5.698, 0.217], [9.833, 7.65, 0.389], [10.755, 3.063, 1.619], [8.616, 8.361, 5.145], [7.916, 1.925, 4.079], [7.6, 2.896, 7.557], [3.618, 4.188, 2.162]], "O": [[9.604, 9.745, 6.36], [7.658, 1.156, 2.042], [3.076, 6.242, 6.313], [0.668, 1.914, 4.81], [0.708, 2.437, 9.768], [5.943, 9.645, 8.383], [3.469, 0.475, 4.73], [2.576, 7.11, 10.033], [5.702, 6.634, 5.455], [5.288, 4.075, 5.376], [5.589, 8.258, 0.445], [9.456, 0.481, 3.811], [3.257, 4.018, 8.654], [6.41, 3.005, 0.311], [5.95, 4.213, 8.128], [5.162, 6.749, 8.273], [3.804, 5.12, 0.343], [10.547, 7.837, 4.245], [8.024, 4.0, 5.845], [1.683, 8.784, 7.409], [3.055, 5.44, 3.664], [4.824, 8.31, 3.242], [10.523, 6.922, 7.18], [4.217, 8.975, 5.881], [2.72, 2.769, 3.513], [10.818, 5.58, 10.28], [8.734, 6.377, 1.772], [9.533, 0.451, 0.315], [8.11, 9.038, 0.908], [7.823, 9.169, 3.416], [3.824, 9.881, 10.166], [0.421, 5.586, 5.22], [10.847, 8.648, 9.864], [0.647, 0.588, 7.237], [9.049, 2.131, 9.026], [3.38, 0.758, 7.774], [0.612, 1.247, 1.833], [5.127, 2.894, 2.812], [7.729, 7.494, 7.151], [6.293, 1.32, 8.012], [8.598, 6.24, 4.687], [8.723, 4.688, 8.357], [9.207, 3.558, 0.345], [6.319, 0.284, 10.613], [1.365, 10.978, 9.981], [6.813, 9.544, 5.786], [10.484, 9.273, 1.827], [8.288, 7.545, 9.777], [6.315, 5.53, 10.591], [8.686, 1.404, 6.179], [1.707, 3.727, 1.071], [3.187, 0.61, 1.801], [0.475, 6.723, 1.874], [3.004, 3.228, 6.123], [0.139, 3.794, 7.521], [1.03, 10.327, 4.347], [2.114, 7.937, 4.525], [6.165, 5.856, 2.724], [7.813, 3.811, 3.208], [10.68, 4.153, 3.324], [4.074, 1.84, 10.473], [6.075, 1.2, 4.873], [2.26, 8.713, 1.517], [5.57, 10.525, 2.304], [8.691, 10.272, 8.856]], "Sn": [[4.233, 4.76, 7.065], [4.811, 0.342, 9.152], [3.925, 7.041, 4.483], [4.418, 2.351, 4.708], [1.851, 0.919, 3.379], [1.22, 7.225, 6.209], [6.882, 5.094, 4.505], [8.919, 10.506, 2.08], [10.131, 6.062, 3.285], [10.274, 3.855, 9.419], [10.478, 0.45, 5.58], [5.768, 8.177, 6.94], [0.942, 8.622, 2.969]]}}, "structure_relaxed_by_dft": {"cubic_cell_side_angstrom": 10.99, "positions_angstrom": {"In": [[7.202, 6.026, 8.751], [1.834, 2.402, 7.845], [9.536, 8.385, 8.21], [2.544, 10.355, 6.379], [7.089, 9.325, 10.161], [7.375, 4.673, 1.266], [4.882, 3.764, 10.003], [4.558, 6.858, 10.34], [4.044, 9.565, 1.295], [10.451, 0.365, 9.386], [2.045, 1.494, 0.21], [7.554, 10.867, 7.158], [6.762, 7.826, 2.177], [5.46, 1.359, 1.424], [1.446, 3.906, 4.708], [5.405, 10.157, 4.31], [7.985, 1.718, 10.838], [1.882, 9.007, 9.667], [9.722, 5.065, 6.446], [1.615, 5.674, 0.211], [9.821, 7.63, 0.375], [10.707, 3.039, 1.613], [8.597, 8.345, 5.12], [7.909, 1.932, 4.068], [7.573, 2.888, 7.531], [3.611, 4.184, 2.171]], "O": [[9.598, 9.708, 6.347], [7.657, 1.168, 2.034], [3.065, 6.22, 6.312], [0.677, 1.903, 4.825], [0.699, 2.441, 9.745], [5.924, 9.613, 8.358], [3.479, 0.464, 4.718], [2.553, 7.09, 9.993], [5.695, 6.625, 5.431], [5.271, 4.072, 5.369], [5.588, 8.238, 0.44], [9.447, 0.477, 3.806], [3.226, 4.029, 8.656], [6.38, 3.004, 0.312], [5.927, 4.19, 8.113], [5.137, 6.725, 8.243], [3.793, 5.12, 0.357], [10.502, 7.819, 4.207], [8.003, 3.973, 5.812], [1.688, 8.761, 7.41], [3.042, 5.434, 3.668], [4.814, 8.297, 3.221], [10.509, 6.896, 7.184], [4.204, 8.942, 5.865], [2.714, 2.766, 3.515], [10.789, 5.574, 10.249], [8.704, 6.369, 1.765], [9.539, 0.48, 0.313], [8.116, 9.025, 0.897], [7.81, 9.162, 3.399], [3.824, 9.843, 10.141], [0.421, 5.584, 5.202], [10.818, 8.659, 9.834], [0.622, 0.582, 7.254], [9.018, 2.127, 8.993], [3.366, 0.75, 7.749], [0.603, 1.232, 1.855], [5.128, 2.893, 2.822], [7.716, 7.464, 7.123], [6.246, 1.325, 7.976], [8.569, 6.222, 4.671], [8.696, 4.678, 8.326], [9.173, 3.567, 0.332], [6.304, 0.289, 10.581], [1.371, 10.962, 9.975], [6.797, 9.523, 5.765], [10.494, 9.272, 1.802], [8.277, 7.525, 9.75], [6.296, 5.528, 10.567], [8.669, 1.399, 6.168], [1.695, 3.699, 1.063], [3.184, 0.597, 1.806], [0.477, 6.693, 1.863], [3.006, 3.206, 6.131], [0.142, 3.793, 7.488], [1.034, 10.296, 4.362], [2.098, 7.92, 4.534], [6.127, 5.836, 2.707], [7.817, 3.814, 3.184], [10.659, 4.13, 3.321], [4.052, 1.832, 10.445], [6.077, 1.204, 4.877], [2.277, 8.657, 1.525], [5.584, 10.506, 2.292], [8.658, 10.259, 8.834]], "Sn": [[4.218, 4.746, 7.064], [4.792, 0.34, 9.126], [3.914, 7.038, 4.469], [4.413, 2.345, 4.708], [1.853, 0.91, 3.383], [1.232, 7.192, 6.225], [6.856, 5.079, 4.481], [8.92, 10.491, 2.065], [10.101, 6.036, 3.267], [10.245, 3.85, 9.386], [10.452, 0.443, 5.579], [5.759, 8.151, 6.916], [0.942, 8.591, 2.962]]}}, "run_times": ["melt and quench on the learned potential PET-MAD-S 1.6, 2 runs (96 atoms): 6,266 to 13,411 s each on 4 vCPUs (Intel Xeon).", "r²SCAN response to a field in our DFT code, 4 runs (96 to 104 atoms): 28 to 35 s each on one H100."]}